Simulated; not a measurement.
{"property": "migration barrier of a dopant or an impurity", "host": "GaSb", "host_structure": "zinc-blende", "guest": "V", "defect": "interstitial V", "charge": 1, "unpaired_electrons": 4, "choice_of_charge": "A rough first look in r²SCAN tried the charges +2, +1 and 0, and set aside 0, for which it had no lowest form that held its carriers. This one was taken as the lowest of the rest over part of the gap. It needn't be the stable one at a given Fermi level.", "definition": "The highest point of the lowest path that was found on which the guest can travel without end in at least one direction, counted from the defect's lowest form (a form is a relaxed local minimum), at a fixed charge and spin. As for diffusion in equilibrium, the path needn't pass through that form, though a guest that starts there has to get out of it first. The guest may take a host atom's site while that atom stays beside it (within 3.3 Å for the lowest form, unless the path has a lower one, and about 4.7 Å on the way, or 0.3 Å more in the larger cell). It leaves out the energy to form the defect, and any trapping at others.", "method": "Plane-wave PAW DFT in our DFT code, on the host's r²SCAN lattice, with the supercell fixed and all atoms free. Forms were relaxed from many starts and joined by climbing-image elastic bands, in r²SCAN at 420 eV, in 64 sites with 2×2×2 k-points. The search then went on from its low forms and hops in 128 sites with one mean-value k-point. In all it took 51 relaxations and 11 bands in r²SCAN. r²SCAN's barrier is from single points on the deciding structures, at 520 eV with 2×2×2 k-points. HSE06's adds to each of those the change from r²SCAN to HSE06 in the 64-site cell, where both relaxed the forms and the bands. HSE06 had no search of its own. The number of unpaired electrons was held, and a path on which it changes could be lower. A charged cell has a uniform background, and no correction, which would nearly cancel in a barrier. There is no zero-point, thermal, spin–orbit or added dispersion term.", "known_errors": "Against measured barriers of interstitials, r²SCAN missed 13 in covalent semiconductors, mostly silicon, by 0.11 eV on average (at worst 0.75 too low); 5 of H, Li and He in TiO₂, SnO₂ and In₂O₃ by 0.42 eV on average (at worst 1.15 too low); and 10 loosely measured ones, most in nitrides, by 0.43 eV on average (at worst 1.15 too low). HSE06 did about as well. None was of a halogen or in HfO₂, ZrO₂ or Al₂O₃, and a measured barrier can include trapping or be along a harder direction. The search can miss a lower form or path. A second one, with other random starts and twice the effort, moved 3 of 97 barriers by over 0.1 eV. VASP, on the same structures, came within 0.02 eV of 18 r²SCAN barriers of closed-shell defects in hosts with a gap, on average, and 0.11 at worst.", "doubts": ["Some of these results are doubtful; see the notes after them."], "migration_barrier_eV": {"r2SCAN": 0.73, "HSE06": null}, "r2SCAN_barrier_is_for_travel": "in all three dimensions", "why_null": {"HSE06": "The runs for its lowest form or its highest saddle gave no result."}, "directions": {"about": "These are r²SCAN's as relaxed, and those by extent count from form A. Directions and planes are in the conventional cell, and stand for their equivalents, which together may span more dimensions than one path does. All but the lowest had a lighter search, and so are upper bounds.", "r2SCAN_barriers_by_extent_of_travel_eV": {"in all three dimensions": 0.72}}, "path": {"about": "Structures and energies here are r²SCAN's as relaxed, before the final single points, and energies count from form A. A letter stands for all of a form's copies by symmetry, and a hop may be taken either way. Up to five of the lowest forms are listed, with those on the path. Other atoms than those named may lie well off their sites.", "forms": {"A": {"r2SCAN_energy_eV": 0.0, "is": "V between the sites. Nearest to the guest are 4 Ga at 2.74 to 2.76 Å and 6 Sb at 3.05 to 3.15 Å."}, "B": {"r2SCAN_energy_eV": 0.54, "is": "V between the sites. Nearest to the guest are 4 Sb at 2.77 to 2.79 Å and 6 Ga at 3.04 to 3.10 Å."}, "C": {"r2SCAN_energy_eV": 0.93, "is": "V on a site of Ga, with a displaced Ga atom 2.6 Å from it. Nearest to the guest are 1 Ga at 2.57 Å and 4 Sb at 2.67 to 2.74 Å."}}, "hops": [{"hop": 1, "between": ["A", "B"], "largest_moves": "V by 2.6 Å", "r2SCAN_energies_along_it_eV": [0.01, 0.11, 0.57, 0.72, 0.64, 0.55, 0.54], "is_the_highest": true, "its_moments_or_occupations_change_on_the_way": true}], "a_sequence_of_hops_that_repeats": [1, 1], "at_the_highest_saddle": "Nearest to the guest are 3 Ga at 2.65 to 2.72 Å and 3 Sb at 2.67 to 2.74 Å."}, "r2SCAN_as_relaxed_by_sites_in_the_supercell_eV": {"64": 0.7, "128": 0.72, "64, for the larger cell's form and saddle": 0.7}, "structures": {"about": "The cells are the host's r²SCAN ones. The atoms are those within 4.5 Å of the guest, in Å from it, as r²SCAN relaxed them. The saddle needn't lie beside the lowest form.", "space_group": "F-43m (216)", "conventional_cell_ang": [[6.132, 0.0, 0.0], [0.0, 6.132, 0.0], [0.0, 0.0, 6.132]], "supercell_ang": [[0.0, 12.265, 12.265], [12.265, 0.0, 12.265], [12.265, 12.265, 0.0]], "lowest_form": ["V 0.00 0.00 0.00", "Ga -1.58 1.57 1.59", "Ga -1.58 -1.57 -1.60", "Ga 1.64 -1.56 1.57", "Ga 1.64 1.56 -1.58", "Sb 0.03 3.05 0.00", "Sb 0.03 -3.06 -0.01", "Sb -3.07 0.00 0.00", "Sb 0.04 0.00 3.08", "Sb 0.04 0.00 -3.08", "Sb 3.15 0.00 0.00"], "highest_saddle": ["V 0.00 0.00 0.00", "Ga 0.75 -0.66 2.46", "Ga 0.75 2.46 -0.66", "Sb -0.93 -2.36 0.84", "Sb -0.93 0.85 -2.36", "Ga -2.53 -0.72 -0.72", "Sb 2.42 0.91 0.91", "Sb 2.18 -2.17 -2.17", "Ga 0.69 -3.81 -0.70", "Ga 0.69 -0.70 -3.81", "Ga 3.81 -0.69 -0.69", "Ga -2.37 2.37 2.36", "Sb -0.85 0.85 3.93", "Sb -0.85 3.93 0.85", "Sb -3.95 0.85 0.85"]}, "notes_on_the_results": {"doubts": ["In r²SCAN, at the lowest form, a mostly filled level lies 0.12 eV above the host's conduction edge, so with that method's gap the defect may not hold this charge there."]}, "warnings_in_any_run_including_those_set_aside": {"cutoff_below_recommended": "The cutoff of 420 eV is below the recommended 500 eV.", "changed_orbitals": "An atom's p, d or f electrons moved to other orbitals or atoms between two SCF runs.", "neb_electronic_states": "The barrier may be based on energies from two different electronic states.", "band_order_not_read": "Two electronic states cross at the path's highest point.", "neb_end_point": "The last end point has a residual force of 0.0725 eV/Å, so the barrier from this end point is underestimated."}, "run_times": ["a first look at one charge, with several r²SCAN relaxations side by side, in our DFT code (65 atoms): 3,050 s on 16 vCPUs (AMD EPYC).", "a stretch of the search, which is many r²SCAN relaxations and elastic bands, in our DFT code, 3 runs (65 to 129 atoms): 2,823 to 6,335 s each on 32 vCPUs (AMD EPYC).", "r²SCAN single point, in our DFT code, 4 runs (65 atoms): 86 to 143 s each on 16 vCPUs (AMD EPYC).", "r²SCAN single point, at the higher cutoff and on the finer mesh, in our DFT code, 2 runs (129 atoms): 635 to 823 s each on 16 vCPUs (AMD EPYC).", "relaxations in r²SCAN and then in HSE06, in our DFT code (65 atoms): 658 s on 16 vCPUs (AMD EPYC).", "relaxations in r²SCAN and then in HSE06, in our DFT code (65 atoms): 821 s on 32 vCPUs (AMD EPYC).", "elastic bands in r²SCAN and then in HSE06, with their ends' relaxations, in our DFT code, 2 runs (65 atoms): 2,175 to 3,033 s each on 32 vCPUs (AMD EPYC, Intel Xeon)."]}